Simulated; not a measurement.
{"formula": "AgCdMnCl6", "space_group": "P-31c", "property": "plasma frequency and Fermi velocity", "method": {"name": "r²SCAN+U (U = 1.7 eV on Mn)", "program": "The DFT code and BoltzTraP2 26.3.1", "known_error": "In our tests on 28 metals, its plasma frequencies missed the measured ones by 13% in the median and were mostly too high, most of all in the magnets Fe and FeSn, at 1.7 and 2.6 times the measured."}, "notes": ["BoltzTraP2 interpolated the bands from 429 irreducible k-points. The sums over the Fermi surface are at 300 K, without spin–orbit coupling. The plasma frequency is Drude's, unscreened. All electrons are taken to have one mean free path λ, which isn't calculated. Correlations that make electrons heavier are left out.", "These figures depend on the U, and this method can leave a real Mott insulator metallic.", "These are the figures of the magnetic order that is given, and can change much with that order.", "The remaining notes are on the crystal's structure and ground state.", "r²SCAN+U can choose the wrong magnetic order, or give one to a crystal that really has none."], "caution": "Some of these results are doubtful; see the notes after them.", "values": {"plasma_frequency_eV": 1.06, "rms_fermi_velocity_1e5_m_per_s": 2.08, "resistivity_times_mean_free_path_1e-16_ohm_m2": 94.9, "lowest_plasma_frequency_eV": 0.96, "highest_plasma_frequency_eV": 1.24, "resistivity_times_mean_free_path_along_best_axis_1e-16_ohm_m2": 72.3, "resistivity_times_mean_free_path_along_worst_axis_1e-16_ohm_m2": 113, "spin_polarisation_of_current_percent": 100}, "structure": {"cell": {"a": 6.439, "c": 11.678}, "sites": [["Ag", "2b", 0, 0, 0], ["Cd", "2c", "1/3", "2/3", 0.25], ["Mn", "2d", "2/3", "1/3", 0.25], ["Cl", "12i", 0.0214, 0.3543, 0.6287]], "relaxed_in": "r²SCAN+U (U = 1.7 eV on Mn)", "starting_structure": "a calculated one from the Alexandria database"}, "ground_state": {"method": "r²SCAN+U", "program": "dft", "energy_above_hull_meV_per_atom": 26, "magnetic_order": "ferromagnetic"}, "notes_on_the_results": {"notes": ["The plasma frequency is 0.96 eV in the ab plane and 1.24 along c, with a root mean square of 1.06.", "The resistivity times λ is 113 × 10⁻¹⁶ Ω m² in the ab plane and 72.3 along c, with a harmonic mean of 94.9.", "The mean plasma frequency is 1.06 eV for the majority spin and 0.00 eV for the minority spin, which add in squares. In these sums the two spins have 0.23 and 0.00 states per eV and atom. With one relaxation time, the current's spin polarisation is 100%, in favour of the majority spin.", "In this method it has few carriers, whose number rests on a slight overlap of the bands, so these figures are only rough.", "The remaining notes are on the crystal's structure and ground state.", "The Mn ions lie on a symmetry axis and, by a rough count from the net moment, may have their d level partly filled. Uniform strains that split it led to no clearly lower state, but no run started from a Jahn–Teller distortion that alternates from ion to ion. So r²SCAN+U could have missed a gap that needs such a distortion, or an order of the orbitals or charges.", "The crystal comes out as a metal with its U, which suits insulators: a U favours moments, and an order of charges or orbitals that would open a gap can be missed."]}, "run_times": {"this_property": ["r²SCAN+U single point with band energies, 8 runs (18 atoms, 320 k-points, spin-polarised): from 19 s (bands at 72 k-points) to 2.2 min (bands at 320 k-points) on 16 vCPUs, summing to 8.0 min.", "BoltzTraP2, band interpolation and Boltzmann transport, 4 runs (18 atoms, 8 bands): from 2 s (168 irreducible k-points) to 4 s (429 irreducible k-points) on 4 vCPUs (AMD EPYC), summing to 12 s.", "Together these used 2.1 vCPU-hours."]}}